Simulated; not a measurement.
{"formula": "NaVO2F2", "space_group": "P2_1", "property": "point defect", "of": {"defect": "interstitial F"}, "method": {"name": "HSE06 supercell at one k-point, with the atoms held where r²SCAN left them after a search in PBEsol, and corrected for its size", "program": "VASP 6.6.1, with our DFT code for the band gap and the permittivities, and pydefect 0.10.1 for the correction"}, "notes": ["Charges from +3 to −1 were calculated, in a supercell of 72 atoms whose images lie 9.5 Å apart. There, at one mean-value k-point, away from Γ, VASP relaxed 16 defect structures with PBEsol, and then, with r²SCAN, the best at each charge that the defect held. A relaxation stops, often at its first step in the second functional, once it is predicted to gain under 4 meV more in the first or 8 meV in the second, and that gain is counted. One that runs out of steps may have up to 50 meV left. The size correction (after Kumagai and Oba) uses a static permittivity of 6 to 23 by axis.", "Each charge's spin was chosen at a k-point that splits degenerate levels, and in PBEsol unless another came close there, so a higher one may be the true one. Only its likeliest places were calculated, so a lower one may have been missed. Only the nearest neighbours are listed, so longer bonds may be left out.", "In such a compound of V, HSE06's gap may be too wide as well as too narrow, and the levels' depths err with it.", "The remaining notes are on the crystal's structure and ground state.", "In a chromate or an alkali metal's vanadate, the gap in r²SCAN can be too wide, as four were by 15 to 23% in our tests."], "caution": "Some of these results are doubtful; see the notes after them.", "values": {"host_band_gap_eV": 3.86, "stable_charges": null, "transition_levels": [{"charges": "+2/-1", "above_valence_band_eV": null, "below_conduction_band_eV": null}]}, "structure": {"cell": {"a": 6.38, "b": 3.532, "c": 7.151, "beta": 109.55}, "sites": [["Na", "2a", 0.1294, 0, 0.2143], ["V", "2a", 0.3638, 0.0394, 0.7854], ["O", "2a", 0.2162, 0.0427, 0.5582], ["O", "2a", 0.4065, 0.5116, 0.8598], ["F", "2a", 0.1237, 0.9988, 0.8873], ["F", "2a", 0.3587, 0.4985, 0.2423]], "relaxed_in": "r²SCAN", "starting_structure": "a measured one from the Crystallography Open Database"}, "ground_state": {"method": "r²SCAN", "program": "our DFT code", "energy_above_hull_meV_per_atom": 0, "magnetic_order": "none"}, "notes_on_the_results": {"notes": ["VASP then ran HSE06 on four of the defect's structures and on the perfect cell, with the atoms held. Those are the states that were stable in r²SCAN or might become so, and the hybrid hasn't tested any other charge. The valence-band top is the perfect cell's highest level, moved by r²SCAN's step from its k-point to the true top, and the gap of 3.9 eV is HSE06's by our DFT code.", "The study in r²SCAN has these doubts. The closed shell at a charge of +1 came out unstable beside a stable open one, from whose structure it wasn't started. So a lower form or spin of it may have been missed, and its energy and levels aren't settled. That charge may be the lowest in mid-gap, so the energy there isn't settled. The hybrid ran only on its structures, so a level beside a charge of +1 isn't settled here either.", "As the Fermi level rises through the gap, the defect's charge seems to go from +2 to −1. (+2/−1) isn't settled, and came out 2.14 eV above the valence-band top and 1.72 eV below the conduction-band bottom. It takes more than one electron at once (negative U), and there the charge +1 lies 0.61 eV higher and 0 lies 0.47 eV higher.", "Counting from the valence-band top, the study from r²SCAN's energies, in the same gap, has (+2/−1) at 1.98 eV. Not all of that study's levels are settled.", "At a charge of −1, it has 1 V at 1.89 Å, 1 F at 2.27 Å and 1 Na at 2.41 Å. At a charge of +2, with one unpaired electron and 87% of the atoms' spin on two O, it has 1 V at 1.88 Å, and one O atom has moved 1.3 Å away from it.", "At a charge of +2, HSE06 leaves a force of 1.3 eV/Å, net of any in the perfect cell, on an atom, so that state might gain up to some tenths of an eV by relaxing."], "on_the_method": {"known_error": "This sort of defect wasn't checked systematically, but donors' levels deeper than 0.1 eV were 0.3 eV from measured ones on average, and anion vacancies' 0.5 eV."}}, "run_times": {"this_property": ["Our DFT code, r²SCAN single point (12 atoms, 60 k-points): 9 s on 4 vCPUs (AMD EPYC).", "Our DFT code, HSE06 single point with band energies (12 atoms, 60 k-points, bands at 4 k-points): 59 s on 16 vCPUs (AMD EPYC).", "Our DFT code, r²SCAN single point with band energies (12 atoms, 128 k-points, bands at 4 k-points): 13 s on 4 vCPUs (AMD EPYC).", "Our DFT code, r²SCAN DFPT Γ-point phonons, permittivity and Born charges with their ground state (12 atoms, 60 k-points, further k-points of its own for the field's response): 30 s on 16 vCPUs (AMD EPYC).", "pydefect, finite-size charge corrections, 23 runs: 2 to 4 s each on 4 vCPUs (AMD EPYC), summing to 71 s.", "Its runs, timed or not, include those on the perfect crystal, and the semilocal search for the defect's structures."]}}